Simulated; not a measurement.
{"formula": "BaPdZnGe2", "space_group": "I-4m2", "property": "optical response and colour of a metal", "method": {"name": "r²SCAN", "program": "dft", "known_error": "In our tests on 21 metals, its reflectance near 633 nm missed the measured one by 4 percentage points in the median, but by 19 to 28 in copper, TiN and AuAl₂, and in an earlier test by 38 in VN."}, "notes": ["The spectrum is that of independent particles, without local fields or spin–orbit coupling. The free electrons' damping isn't calculated, but taken as 0.1 eV. The transitions between bands are smeared by 0.1 eV, and their lifetimes, which would smooth peaks and dips, are left out.", "A reflectance is a flat surface's at normal incidence, and the colour is that of its mirror reflection in daylight. They and ε are means over polarisations. The film is free-standing and has that mean ε, and the sunlight is AM1.5G. The sphere is far smaller than the wavelength, and a value for a range is a mean over photon energy.", "The lowest plasmon is taken as the first energy at which ε₁ rises through zero with an ε₂ under 2, or under 5 if that zero is sharp. The strongest peak of energy loss can lie far higher. Over 8 eV ε₁ often grazes zero, so the plasmon can be many eV wide, and another zero could have counted. Its energy hasn't been tested against measurement."], "values": {"unscreened_plasma_energy_of_free_electrons_eV": 4.79, "least_unscreened_plasma_energy_over_polarisations_eV": 4.6, "polarisation_of_plasmon_and_onset": "along c", "lowest_plasmon_eV": 10.92, "interband_onset_eV": null, "reflectance_percent": {"450 nm": 52, "550 nm": 48, "633 nm": 47, "650 nm": 46}, "permittivity_at_633_nm": {"ε1": 5.7, "ε2": 17}, "interband_ε2": {"0.5 eV": 43, "0.75 eV": 21, "1 eV": 13, "1.25 eV": 8.4, "1.5 eV": 8.0, "2 eV": 17, "3 eV": 11, "5 eV": 7.4}, "colour_CIELAB": {"L*": 75, "a*": 0, "b*": -3, "C*": 3}, "sunlight_absorbed_by_an_opaque_piece_percent": 47, "daylight_through_a_10_nm_film_percent": 27, "width_of_hyperbolic_range_eV": 0.0, "absorption_of_a_small_sphere_in_water_um2_per_um3": {"400 to 700 nm": 17, "700 to 1350 nm": 9.5}, "mean_interband_ε2_from_800_to_2500_nm": 17}, "structure": {"cell": {"a": 4.455, "c": 10.749}, "sites": [["Ba", "2a", 0, 0, 0], ["Pd", "2c", 0, 0.5, 0.25], ["Zn", "2d", 0, 0.5, 0.75], ["Ge", "4e", 0, 0, 0.3728]], "relaxed_in": "r²SCAN", "starting_structure": "a calculated one from the Alexandria database"}, "ground_state": {"method": "r²SCAN", "program": "dft", "energy_above_hull_meV_per_atom": 58, "magnetic_order": "none"}, "notes_on_the_results": {"notes": ["The free electrons' plasma energy is 4.79 eV (4.6 across c and 5.2 along c). The plasmon is given for light polarised along c, where the crystal conducts best. That polarisation's ε₁ first rises through zero at 1.42 eV, but with an ε₂ of 8.6 that is too damped to count as a plasmon. The lowest zero that is sharp, or has little loss, is the plasmon at 10.92 eV.", "Up to 8 eV, the mean ε₂ of the transitions between bands has local peaks of 43 at 0.5 eV and 18 at 2.1 eV. For light polarised along c, the ε₂ of the transitions between bands is already over 1 at 0.3 eV, the lowest energy that is looked at, so no onset is given. A clear window, in which it stays under 1 just above the plasmon, is looked for only where the plasmon lies under 5 eV.", "At 633 nm, depending on the polarisation, it reflects 45% across c and 51% along c, a contrast of 6 points.", "Between 0.5 and 5 eV, a small sphere of it in water absorbs with its most prominent peak at 1.36 eV, where its cross-section for each volume is 16 μm² per μm³ and ε is −3.0 + 8.2i for the polarisation that absorbs most. By 5 eV that cross-section has risen further, to 59. The sphere's plasmon needs ε₁ near −3.5 and a small ε₂.", "From 2.11 eV to 2.63 eV, ε₁ is negative for one polarisation and positive for another, and that is the widest of several such stretches. But to count as hyperbolic it has to be larger in size than ε₂ in both, and no such range is 0.05 eV wide. Within that stretch it comes nearest at 2.45 eV, where ε is 5.4 + 18i across c and −4.2 + 14i along c."]}, "run_times": {"this_property": ["r²SCAN single point with independent-particle optics (5 atoms, 576 k-points, 76 bands, k·p interpolation between the k-points): 53 s on 4 vCPUs (AMD EPYC)."]}}